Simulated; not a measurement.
{"formula": "Cs3TlNp2O9", "space_group": "P-3m1", "property": "band gap", "method": {"name": "HSE06, without phonons or spin–orbit coupling, but for the values that name the coupling", "program": "dft", "known_error": "In our three tests on gaps that end in an empty f level, HSE06 without spin–orbit coupling lay 0 to 1.1 eV above the measured optical gap."}, "notes": ["The change that spin–orbit coupling makes to the gap is from HSE06 made self-consistent with it.", "The remaining notes are on the crystal's structure and ground state.", "The ground state's two gaps alone don't show whether spin–orbit coupling has inverted the bands."], "values": {"band_gap_eV": 2.22, "gap_type": "direct", "valence_top_at": "A", "conduction_bottom_at": "A", "least_direct_gap_eV": 2.22, "band_gap_with_spin_orbit_eV": 1.84, "least_direct_gap_with_spin_orbit_eV": 1.84}, "structure": {"cell": {"a": 6.378, "c": 7.997}, "sites": [["Cs", "1a", 0, 0, 0], ["Cs", "2d", "1/3", "2/3", 0.3519], ["Tl", "1b", 0, 0, 0.5], ["Np", "2d", "1/3", "2/3", 0.8569], ["O", "3e", 0.5, 0, 0], ["O", "6i", 0.192, 0.808, 0.7163]], "relaxed_in": "r²SCAN", "starting_structure": "a calculated one from the Alexandria database"}, "ground_state": {"method": "r²SCAN", "program": "dft", "energy_above_hull_meV_per_atom": 119, "band_gap_eV": 0.75, "band_gap_with_spin_orbit_eV": 0.48, "magnetic_order": "none"}, "run_times": {"this_property": ["HSE06 single point (15 atoms, 72 k-points): 36 s on 16 vCPUs (AMD EPYC).", "HSE06 single point with band energies (15 atoms, 36 k-points, bands at 3 k-points): 40 s on 16 vCPUs (AMD EPYC).", "HSE06+SOC single point with band energies (15 atoms, 36 k-points, bands at 1 k-point): 3.6 min on 32 vCPUs (Intel Xeon).", "Together these used 2.2 vCPU-hours."]}}